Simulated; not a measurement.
{"formula": "V2Pt9Ga", "space_group": "P4/mmm", "property": "magnetic moments under pressure", "method": {"name": "r²SCAN, from cells of slightly less and more volume with the shape and atoms relaxed, at 0 K", "program": "dft", "known_error": "In our tests of r²SCAN on three strongly magnetic metals, the net moment's fall with pressure was within 12% of the measured one in two of them, but three times too small in YFe₂, and in 29 crystals whose d ln m/d ln V was 1 or more, another meta-GGA found no magnetic order in half, and typically differed by a factor of two in the rest."}, "notes": ["The values leave out spin–orbit coupling.", "The remaining notes are on the crystal's structure and ground state.", "r²SCAN can give a metal moments that are too large, or that the real one lacks, and can choose the wrong order."], "structure": {"cell": {"a": 3.891, "c": 11.765}, "sites": [["V", "2g", 0, 0, 0.3301], ["Pt", "1c", 0.5, 0.5, 0], ["Pt", "2e", 0, 0.5, 0.5], ["Pt", "2h", 0.5, 0.5, 0.3347], ["Pt", "4i", 0, 0.5, 0.1706], ["Ga", "1a", 0, 0, 0]], "relaxed_in": "r²SCAN", "starting_structure": "a calculated one from the Alexandria database"}, "values": {"log_moment_slope_with_log_volume": 1.45, "hydrostatic_bulk_modulus_GPa": 248}, "ground_state": {"method": "r²SCAN", "program": "dft", "energy_above_hull_meV_per_atom": 2, "magnetic_order": "antiferromagnetic"}, "notes_on_the_results": {"notes": ["With 2% less and more volume (steps of 0.02 in ln V), and the shape and atoms relaxed, in the same magnetic order, the pressure changes by +5.23 and −4.70 GPa, which is a bulk modulus of 248 GPa. Each 1% of volume changes a by 0.33% and c by 0.34%.", "The integral of the spin density's size, which is 0.30 μB per atom, changes by −2.84% when squeezed and by +2.97% when stretched, so d ln m/d ln V is 1.45."]}, "run_times": {"this_property": ["r²SCAN relaxation in a fixed cell, 7 runs (24 atoms, 324 k-points, spin-polarised): from 39 s (1 step) to 1.7 min (4 steps) on 16 vCPUs, summing to 8.2 min."]}}